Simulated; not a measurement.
{"material": "amorphous Si₄₃C₂₉B₂₁N₇ at 2.071 g/cm³", "family": "covalent amorphous films", "design": {"base": "Si", "second": "B", "second_percent": 21, "third": "C", "third_percent": 29, "fourth": "N", "fourth_percent": 7, "packing": 80}, "nominal_atomic_percent": {"B": 21.0, "C": 29.0, "N": 7.0, "Si": 43.0}, "method": "One cell of this glass, which learned potentials quenched from the melt and DFT then relaxed. One cell's values scatter about the glass's. Springs hindered gas molecules from forming while it was hot, and where there is Si they also hinder any O from bonding to C or H. The density is an input. So fast a quench leaves far more dangling bonds than a real film has, and the composition may really crystallise or unmix. VASP then calculated the cells in r²SCAN+rVV10 at one k-point, without spin. A cell counts as relaxed if no force is over 0.15 eV/Å. A learned potential proposes how the ions follow a strain or a field, and directions in which it slides are pinned. That can leave one cell's modulus a fifth too high. The moduli are Voigt's averages, an upper bound. Neighbours are counted within 0.4 Å of the sum of their covalent radii but not across four-membered rings, and their means are over the atoms other than hydrogen. The mean bond length averages each kind of bond's median, and leaves out bonds to hydrogen. The formation energy is from the elements' crystals and molecules, whose runs had their own cutoff and k-meshes, with no correction. The electrons' responses are plain r²SCAN's. The spectrum is of independent electrons on a finer mesh, with the empty bands raised by HSE06's shift. The index is at 633 nm, from ε∞ in a finite field, with that spectrum's dispersion. A defect's absorption can pull a cell's index below √ε∞.", "check_against_measurements": {"summary": "Against measurements on deposited films, at their measured densities, this method's mean error, and its root-mean-square error in a change, were: Young's modulus 15% high and 31% (9 cases, and 4 with no value); index 31% high and 76% (10 cases, and 7 with no value); dielectric constant κ 4% low and 23% (13 cases, and 1 with no value). Over amorphous materials of all sorts, they were 1% high and 2% for 50 bond lengths, and 1% high and 13% for 53 coordination numbers. The index did no better than predicting no change. No formation energy or thermal conductivity was compared.", "properties": {"Young's modulus": {"bar": "missed, with an error in a change of 31%, against a bar of 22% and 143% for predicting no change", "least_change_taken_as_resolved": "37%"}, "dielectric constant κ": {"bar": "missed, with an error in a change of 23%, against a bar of 15% and 40% for predicting no change", "least_change_taken_as_resolved": "27%"}, "mean bond length": {"bar": "missed, with an error in a change of 2.7% among films, against a bar of 2% and 22% for predicting no change", "least_change_taken_as_resolved": "4%"}, "mean coordination number": {"bar": "missed, with an error in a change of 13% (15% among films), against a bar of 10% and 69% for predicting no change", "least_change_taken_as_resolved": "17%"}}, "failed": {"refractive index": "an error in a change of 76%, against a bar of 3.5% and 18% for predicting no change"}}, "atoms_in_the_cell": {"B": 21, "C": 29, "N": 7, "Si": 43}, "density_g_per_cm3": 2.071, "youngs_modulus_gpa": 132.68, "mean_coordination": 3.6, "mean_bond_length_angstrom": 1.928, "formation_energy_ev_per_atom": 0.207, "pressure_gpa": -6.801, "bulk_modulus_gpa": 72.275, "shear_modulus_gpa": 55.559, "hse06_gap_between_levels_at_gamma_ev": 0.392, "failures": ["It gave no response to a field. Its gap in r²SCAN is under 0.25 eV, which is too narrow for a finite field."], "structure_from_the_learned_potential": {"cubic_cell_side_angstrom": 11.468, "positions_angstrom": {"B": [[3.499, 3.455, 5.809], [4.65, 3.81, 10.538], [7.684, 1.853, 2.081], [0.451, 3.309, 5.566], [1.11, 3.831, 4.098], [3.671, 6.154, 10.547], [0.138, 7.764, 2.911], [0.347, 7.274, 5.517], [0.252, 3.318, 0.238], [1.137, 10.091, 2.46], [2.179, 3.75, 2.109], [2.918, 1.49, 3.088], [0.312, 5.828, 1.189], [0.645, 0.902, 1.323], [7.079, 3.903, 0.629], [2.262, 10.636, 0.196], [3.763, 3.957, 4.171], [11.31, 9.482, 10.346], [9.441, 4.242, 0.392], [7.955, 3.503, 2.185], [10.447, 3.005, 7.664]], "C": [[3.579, 2.715, 9.982], [2.507, 9.138, 11.18], [2.677, 0.303, 10.745], [0.903, 4.277, 1.277], [1.311, 10.614, 3.989], [9.757, 5.673, 8.85], [11.009, 8.54, 9.126], [11.023, 4.118, 6.608], [4.456, 9.223, 4.313], [4.016, 0.683, 3.838], [0.397, 6.654, 11.276], [6.235, 1.329, 1.86], [0.002, 8.053, 4.421], [1.141, 4.543, 9.121], [9.479, 4.109, 2.008], [0.046, 1.869, 7.342], [8.05, 4.831, 11.257], [0.362, 10.133, 6.938], [3.278, 11.428, 6.405], [10.989, 10.966, 10.057], [8.96, 7.722, 11.038], [0.524, 1.709, 5.928], [1.109, 1.452, 8.31], [11.191, 1.433, 2.557], [5.698, 3.317, 0.174], [0.545, 6.764, 6.88], [0.781, 1.876, 0.057], [3.143, 2.484, 1.785], [2.686, 3.896, 6.968]], "N": [[1.359, 11.057, 1.339], [11.145, 6.485, 2.345], [4.514, 5.165, 10.294], [10.504, 3.791, 11.011], [5.04, 3.819, 3.397], [2.402, 4.169, 3.523], [0.749, 8.756, 2.026]], "Si": [[0.915, 8.435, 7.876], [0.884, 0.754, 10.049], [4.059, 8.082, 11.014], [0.954, 1.014, 3.957], [3.228, 10.592, 4.629], [8.094, 9.305, 10.935], [10.187, 5.781, 6.906], [4.197, 10.859, 7.978], [1.516, 0.286, 6.887], [10.432, 10.181, 8.375], [8.007, 6.622, 0.638], [10.299, 7.096, 10.013], [11.123, 3.37, 2.618], [6.103, 1.461, 11.356], [0.841, 8.445, 0.268], [6.337, 10.404, 7.108], [1.697, 5.771, 10.329], [9.442, 0.594, 2.217], [10.794, 4.1, 9.306], [1.217, 5.002, 7.263], [7.952, 1.084, 9.822], [7.246, 0.199, 5.165], [2.641, 1.976, 0.052], [5.006, 2.861, 1.877], [5.746, 0.138, 3.194], [8.395, 6.15, 4.689], [9.474, 5.887, 2.589], [4.194, 0.873, 9.873], [8.295, 2.761, 8.039], [6.169, 8.348, 0.668], [7.699, 8.446, 4.131], [2.983, 9.035, 9.168], [9.47, 11.342, 11.243], [5.709, 9.251, 2.874], [8.216, 4.782, 9.392], [9.137, 10.481, 4.182], [6.797, 3.908, 3.965], [2.33, 3.111, 8.62], [4.205, 1.512, 5.612], [11.419, 9.799, 5.039], [5.828, 8.947, 5.425], [6.719, 2.351, 5.957], [8.005, 10.412, 8.75]]}}, "structure_relaxed_by_dft": {"cubic_cell_side_angstrom": 11.468, "positions_angstrom": {"B": [[3.485, 3.47, 5.782], [4.612, 3.763, 10.581], [7.71, 1.853, 2.09], [0.513, 3.313, 5.558], [1.113, 3.841, 4.047], [3.56, 6.126, 10.742], [0.156, 7.771, 2.937], [0.392, 7.274, 5.548], [0.241, 3.349, 0.207], [1.142, 10.108, 2.472], [2.23, 3.784, 2.067], [2.933, 1.496, 3.072], [0.285, 5.878, 1.208], [0.634, 0.913, 1.313], [7.065, 3.912, 0.63], [2.22, 10.634, 0.188], [3.763, 3.98, 4.176], [11.315, 9.486, 10.361], [9.443, 4.265, 0.371], [7.96, 3.517, 2.165], [10.448, 2.995, 7.623]], "C": [[3.574, 2.689, 9.983], [2.485, 9.153, 11.158], [2.637, 0.296, 10.739], [1.012, 4.381, 1.155], [1.323, 10.626, 4.005], [9.76, 5.683, 8.837], [11.032, 8.544, 9.129], [11.094, 4.142, 6.612], [4.492, 9.207, 4.31], [4.022, 0.655, 3.808], [0.34, 6.685, 11.307], [6.229, 1.333, 1.861], [0.032, 8.04, 4.444], [1.155, 4.516, 9.173], [9.502, 4.13, 1.971], [0.065, 1.886, 7.303], [8.035, 4.824, 11.251], [0.359, 10.15, 6.945], [3.281, 11.424, 6.401], [10.969, 10.972, 10.031], [8.921, 7.703, 11.013], [0.557, 1.69, 5.892], [1.114, 1.459, 8.293], [11.209, 1.447, 2.553], [5.706, 3.295, 0.145], [0.579, 6.779, 6.925], [0.748, 1.91, 0.062], [3.146, 2.479, 1.77], [2.723, 3.917, 6.985]], "N": [[1.354, 11.07, 1.348], [11.122, 6.487, 2.385], [4.352, 5.121, 10.446], [10.503, 3.837, 10.99], [5.042, 3.844, 3.376], [2.405, 4.175, 3.478], [0.769, 8.761, 2.046]], "Si": [[0.925, 8.468, 7.887], [0.855, 0.774, 10.037], [4.018, 8.063, 10.975], [0.977, 1.041, 3.969], [3.24, 10.578, 4.631], [8.08, 9.324, 10.914], [10.236, 5.79, 6.893], [4.221, 10.883, 7.971], [1.519, 0.285, 6.88], [10.414, 10.172, 8.368], [7.978, 6.611, 0.642], [10.313, 7.1, 10.019], [11.116, 3.355, 2.567], [6.095, 1.422, 11.359], [0.817, 8.466, 0.287], [6.346, 10.408, 7.105], [1.587, 5.502, 10.654], [9.456, 0.58, 2.198], [10.808, 4.084, 9.272], [1.287, 5.038, 7.335], [7.946, 1.072, 9.816], [7.264, 0.163, 5.132], [2.613, 1.967, 0.058], [4.999, 2.856, 1.875], [5.758, 0.112, 3.18], [8.376, 6.157, 4.694], [9.469, 5.889, 2.616], [4.178, 0.849, 9.885], [8.291, 2.719, 7.986], [6.141, 8.339, 0.645], [7.706, 8.459, 4.121], [2.971, 9.061, 9.155], [9.466, 11.357, 11.244], [5.758, 9.233, 2.867], [8.257, 4.746, 9.385], [9.172, 10.467, 4.176], [6.79, 3.943, 3.926], [2.337, 3.099, 8.61], [4.171, 1.534, 5.579], [11.435, 9.804, 5.052], [5.84, 8.914, 5.461], [6.7, 2.317, 5.909], [8.006, 10.407, 8.726]]}}, "run_times": ["melt and quenches on learned NEPs in LAMMPS, and an anneal on PET-MAD-S 1.6, 6 runs (100 atoms): 6,427 to 9,178 s each on 4 vCPUs (AMD EPYC).", "r²SCAN+rVV10 relaxation in VASP, 5 runs (100 atoms): 694 to 1,570 s each on 16 vCPUs (AMD EPYC, Intel Xeon).", "r²SCAN response to a field in VASP (100 atoms): 1,554 s on 16 vCPUs (Intel Xeon).", "r²SCAN response to a field in VASP (again, by damped steps, as the Born charges had missed their sum rule) (100 atoms): 12,200 s on 16 vCPUs (AMD EPYC).", "r²SCAN+rVV10 force constants in VASP (100 atoms): 814 s on 16 vCPUs (AMD EPYC).", "r²SCAN+rVV10 elastic constants in VASP, 5 runs (100 atoms): 726 to 1,150 s each on 16 vCPUs (AMD EPYC, Intel Xeon).", "HSE06 levels in VASP, 3 runs (100 atoms): 105 to 200 s each on 16 vCPUs (AMD EPYC, Intel Xeon).", "r²SCAN optical spectrum in VASP, 3 runs (100 atoms): 366 to 543 s each on 16 vCPUs (AMD EPYC).", "r²SCAN response to a field in VASP, with no result, 2 runs: 87 to 112 s each on 16 vCPUs (AMD EPYC)."]}